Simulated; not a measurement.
{"material": "amorphous Sb₃₅Se₆₅", "family": "infrared chalcogenide glasses", "design": {"base": "Sb", "second": "Se", "second_percent": 65, "third": null, "third_percent": 0, "fourth": null, "fourth_percent": 0}, "nominal_atomic_percent": {"Sb": 35.0, "Se": 65.0}, "method": "One cell of this glass, which learned potentials quenched from the melt and DFT then relaxed. One cell's values scatter about the glass's. The melts were cooled under a load, which was chosen to bring six trial glasses near their measured densities. So fast a quench leaves more disorder than a real glass has, and the composition may really crystallise or unmix. VASP then calculated the cells in r²SCAN+rVV10 at one k-point, without spin. A cell counts as relaxed if no force is over 0.15 eV/Å. A learned potential proposes how the ions follow a strain or a field, and directions in which it slides are pinned. That can leave one cell's modulus a fifth too high. The moduli are Voigt's averages, an upper bound. Neighbours are counted within 0.4 Å of the sum of their covalent radii but not across four-membered rings, and their means are over the atoms. The mean bond length averages each kind of bond's median. The formation energy is from the elements' crystals and molecules, whose runs had their own cutoff and k-meshes, with no correction. The electrons' responses are plain r²SCAN's. The spectrum is of independent electrons on a finer mesh, with the empty bands raised by HSE06's shift. Tauc's line is fitted where α is 100,000 to 400,000 per cm. The index is at 1550 nm, from that spectrum alone. The index leaves out the defects' absorption, below the Tauc gap or under 0.25 eV in r²SCAN. A nearly gapless cell's index can be a fifth from the others'.", "check_against_measurements": {"summary": "Against measurements on chalcogenide films and glasses, this method's mean error, and its root-mean-square error in a change, were: density 3% low and 4% (32 cases, and 1 with no value); Young's modulus 14% low and 20% (32 cases); index 7% high and 11% (18 cases); dielectric constant κ 4% high and 24% (8 cases, and 2 with no value); Tauc gap 22% low and 29% (27 cases). Over amorphous materials of all sorts, they were 1% high and 2% for 50 bond lengths, and 1% high and 13% for 53 coordination numbers. Between like materials the Tauc gap did no better than predicting no change. There were too few cases to judge dielectric constant κ. No formation energy or thermal conductivity was compared.", "properties": {"density": {"bar": "met", "least_change_taken_as_resolved": "10%"}, "Young's modulus": {"bar": "missed, with an error in a change of 20%, against a bar of 13% and 44% for predicting no change", "least_change_taken_as_resolved": "22%"}, "refractive index": {"bar": "missed, with an error in a change of 11%, against a bar of 3.5% and 22% for predicting no change", "least_change_taken_as_resolved": "13%"}, "mean bond length": {"bar": "missed, with an error in a change of 2.7% among films, against a bar of 2% and 22% for predicting no change", "least_change_taken_as_resolved": "4%"}, "mean coordination number": {"bar": "missed, with an error in a change of 13% (15% among films), against a bar of 10% and 69% for predicting no change", "least_change_taken_as_resolved": "17%"}}, "failed": {"Tauc gap, between like materials": "an error in a change of 29%, against a bar of 9% and 24% for predicting no change"}}, "atoms_in_the_cell": {"Sb": 34, "Se": 64}, "density_g_per_cm3": 5.213, "youngs_modulus_gpa": 20.937, "mean_bond_length_angstrom": 2.63, "formation_energy_ev_per_atom": -0.141, "bulk_modulus_gpa": 18.017, "shear_modulus_gpa": 8.014, "failures": [], "structure_from_the_learned_potential": {"cubic_cell_side_angstrom": 14.247, "positions_angstrom": {"Sb": [[7.497, 12.318, 0.301], [11.417, 8.722, 7.413], [8.341, 8.334, 5.368], [0.015, 2.915, 8.963], [3.162, 6.526, 11.202], [0.779, 12.524, 5.895], [3.94, 2.865, 11.153], [10.85, 11.812, 4.374], [0.962, 1.359, 0.567], [8.036, 1.661, 6.144], [9.322, 12.101, 8.004], [10.474, 3.413, 9.383], [5.346, 4.206, 7.49], [13.431, 7.146, 12.05], [6.142, 0.559, 9.317], [4.31, 10.981, 2.285], [4.844, 7.796, 6.033], [8.575, 5.594, 12.922], [1.476, 6.895, 0.684], [8.005, 2.136, 0.929], [9.312, 4.484, 3.285], [11.341, 7.743, 1.051], [14.204, 11.259, 10.825], [2.829, 5.067, 3.769], [9.425, 0.179, 11.56], [12.19, 5.059, 6.508], [8.383, 8.668, 10.88], [5.338, 6.511, 0.75], [0.843, 1.893, 4.732], [6.077, 11.898, 5.272], [2.799, 9.806, 8.857], [13.078, 0.294, 11.722], [5.721, 11.461, 11.439], [1.293, 8.977, 4.858]], "Se": [[11.406, 11.058, 10.338], [0.461, 10.574, 7.922], [10.246, 2.686, 11.888], [8.622, 6.083, 10.378], [5.874, 10.329, 0.251], [10.723, 9.133, 4.615], [9.391, 11.064, 1.611], [3.513, 8.08, 13.741], [10.306, 3.291, 1.194], [5.699, 8.94, 10.83], [3.594, 1.328, 0.553], [6.819, 3.869, 2.414], [9.933, 6.628, 7.188], [3.682, 13.515, 13.661], [1.437, 13.779, 3.321], [8.427, 0.469, 2.982], [9.102, 6.831, 2.191], [7.849, 4.196, 6.683], [13.197, 11.001, 3.248], [3.327, 2.607, 4.478], [8.477, 12.894, 5.619], [8.835, 0.892, 8.596], [5.557, 0.979, 6.72], [2.713, 4.393, 9.446], [13.482, 7.251, 6.868], [8.536, 8.15, 13.431], [11.211, 1.92, 5.227], [0.534, 4.047, 6.653], [8.147, 9.685, 7.598], [3.603, 0.563, 10.063], [14.205, 13.535, 9.631], [2.762, 11.255, 10.97], [6.249, 3.363, 9.86], [13.671, 13.098, 2.304], [1.219, 5.366, 12.594], [14.122, 8.883, 13.874], [0.396, 3.349, 1.988], [12.29, 4.951, 3.796], [1.784, 0.418, 6.873], [10.774, 0.643, 3.346], [2.492, 11.93, 0.619], [8.378, 11.478, 12.195], [11.793, 5.778, 13.663], [6.883, 0.578, 11.972], [6.976, 10.021, 3.722], [2.384, 7.256, 6.498], [12.694, 4.869, 9.777], [1.357, 7.863, 9.914], [13.119, 6.98, 2.912], [2.682, 8.417, 2.735], [11.114, 12.034, 0.212], [0.519, 2.195, 12.335], [5.387, 13.298, 3.158], [3.488, 4.725, 1.234], [5.693, 6.715, 8.232], [10.478, 0.005, 14.072], [11.713, 12.272, 6.792], [6.196, 12.194, 8.924], [5.923, 5.176, 12.886], [2.89, 11.042, 5.3], [13.937, 12.559, 13.145], [11.404, 8.722, 10.313], [5.275, 5.73, 4.494], [12.008, 1.566, 8.379]]}}, "structure_relaxed_by_dft": {"cubic_cell_side_angstrom": 14.308, "positions_angstrom": {"Sb": [[7.467, 12.341, 0.38], [11.403, 8.79, 7.504], [8.394, 8.285, 5.36], [0.139, 2.945, 9.031], [3.134, 6.649, 11.321], [0.653, 12.596, 5.851], [3.904, 2.871, 11.295], [10.868, 11.848, 4.366], [1.037, 1.431, 0.552], [7.993, 1.748, 6.124], [9.177, 12.114, 7.994], [10.638, 3.459, 9.468], [5.265, 4.252, 7.479], [13.437, 7.246, 12.195], [6.21, 0.698, 9.344], [4.215, 11.039, 2.294], [4.847, 7.811, 5.96], [8.616, 5.63, 13.083], [1.471, 6.888, 0.763], [8.211, 2.133, 0.918], [9.439, 4.445, 3.371], [11.41, 7.795, 1.134], [0.04, 11.247, 10.894], [2.801, 5.045, 3.713], [9.495, 0.187, 11.545], [12.277, 5.135, 6.621], [8.388, 8.682, 11.001], [5.33, 6.619, 0.685], [0.743, 1.967, 4.859], [6.181, 11.656, 5.234], [2.814, 9.851, 8.821], [13.284, 0.312, 11.715], [5.795, 11.596, 11.462], [1.301, 9.03, 4.783]], "Se": [[11.451, 11.206, 10.283], [0.478, 10.617, 7.878], [10.347, 2.651, 11.953], [8.76, 6.092, 10.533], [5.823, 10.387, 0.283], [10.751, 9.196, 4.654], [9.444, 11.101, 1.615], [3.451, 8.152, 13.795], [10.513, 3.262, 1.314], [5.682, 9.077, 10.843], [3.675, 1.31, 0.639], [6.973, 3.813, 2.424], [9.957, 6.676, 7.286], [3.742, 13.576, 13.769], [1.294, 13.953, 3.379], [8.545, 0.359, 2.905], [9.201, 6.772, 2.265], [7.779, 4.254, 6.729], [13.204, 11.107, 3.199], [3.244, 2.626, 4.501], [8.402, 12.93, 5.587], [8.836, 0.908, 8.526], [5.552, 1.025, 6.765], [2.707, 4.43, 9.578], [13.498, 7.356, 6.994], [8.531, 8.192, 13.563], [11.363, 1.164, 5.417], [0.593, 4.186, 6.757], [8.005, 9.683, 7.566], [3.707, 0.574, 10.13], [14.19, 13.464, 9.588], [2.763, 11.45, 10.843], [6.207, 3.406, 9.886], [13.665, 13.196, 2.236], [1.148, 5.486, 12.701], [14.121, 8.902, 14.094], [0.457, 3.484, 1.868], [12.417, 5.024, 3.891], [1.647, 0.451, 6.888], [10.913, 0.549, 3.254], [2.443, 12.047, 0.642], [8.363, 11.477, 12.29], [11.841, 5.828, 13.773], [6.96, 0.58, 11.966], [7.12, 9.898, 3.599], [2.383, 7.355, 6.474], [12.851, 4.88, 9.883], [1.363, 7.984, 9.991], [13.189, 7.039, 2.983], [2.856, 8.397, 2.794], [11.167, 12.047, 0.174], [0.891, 2.056, 12.226], [5.465, 13.213, 3.189], [3.533, 4.778, 1.186], [5.668, 6.768, 8.196], [10.567, 14.26, 14.012], [11.65, 12.287, 6.836], [6.244, 12.38, 8.951], [5.948, 5.263, 12.902], [2.8, 11.167, 5.148], [14.027, 12.598, 13.158], [11.258, 8.903, 10.419], [5.246, 5.666, 4.537], [12.145, 1.568, 8.511]]}}, "run_times": ["melt and quench on a learned NEP in LAMMPS, and an anneal on PET-MAD-S 1.6, 6 runs (97 to 102 atoms): 895 to 1,248 s each on 4 vCPUs (AMD EPYC).", "r²SCAN+rVV10 relaxation in VASP, 5 runs (97 to 102 atoms): 629 to 2,521 s each on 16 vCPUs (AMD EPYC, Intel Xeon).", "r²SCAN response to a field in VASP, with no result, 3 runs: 73 to 115 s each on 16 vCPUs (AMD EPYC, Intel Xeon).", "r²SCAN+rVV10 elastic constants in VASP, 5 runs (97 to 102 atoms): 708 to 1,357 s each on 16 vCPUs (AMD EPYC, Intel Xeon).", "HSE06 levels in VASP, 4 runs (97 to 102 atoms): 157 to 192 s each on 16 vCPUs (AMD EPYC, Intel Xeon).", "r²SCAN optical spectrum in VASP, 4 runs (97 to 102 atoms): 358 to 803 s each on 16 vCPUs (AMD EPYC, Intel Xeon).", "r²SCAN response to a field in VASP (98 atoms): 2,030 s on 16 vCPUs (AMD EPYC).", "r²SCAN+rVV10 force constants in VASP (98 atoms): 570 s on 16 vCPUs (AMD EPYC)."]}